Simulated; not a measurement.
{"formula": "Cs3La2CeTe6", "space_group": "C2/m", "property": "effective masses", "method": {"name": "r²SCAN+rVV10 without spin–orbit coupling or phonons, as the bare bands' conductivity masses, averaged over each edge's carriers at 300 K", "program": "The DFT code and BoltzTraP2 26.3.1"}, "notes": ["A carrier's mass is the harmonic mean over directions.", "The distance to the next band is the least at one k-point, among the states within 0.1 eV of the edge.", "A density-of-states mass is that of one band with both spins which would hold as many carriers.", "Spin–orbit coupling on its heavy atoms can change the masses markedly.", "The moments are held in their order, which a real crystal may have lost at 300 K. Another order, even of nearly the same energy, can halve or double a heavy mass.", "Values are capped at 50 mₑ. A heavier mass is only rough, and the interpolation's noise can make it far too light.", "Coordinates of k are in the reciprocal axes of the conventional cell.", "The remaining notes are on the crystal's structure and ground state.", "r²SCAN leaves the 4f electron of trivalent Ce at the Fermi level, which can make an insulator a metal. A partly filled 4f shell has several states in r²SCAN, and a calculation can end in one that is up to 0.1 eV per atom above the lowest.", "r²SCAN+rVV10 can choose the wrong magnetic order, or give one to a crystal that really has none."], "caution": "Some of these results are doubtful; see the notes after them.", "structure": {"cell": {"a": 8.167, "b": 14.145, "c": 9.261, "beta": 107.1}, "sites": [["Cs", "2a", 0, 0, 0], ["Cs", "4g", 0, 0.3326, 0], ["La", "4h", 0, 0.1666, 0.5], ["Ce", "2d", 0, 0.5, 0.5], ["Te", "4i", 0.2351, 0, 0.6983], ["Te", "8j", 0.2315, 0.3345, 0.6979]], "relaxed_in": "r²SCAN+rVV10", "starting_structure": "a calculated one from the Alexandria database"}, "values": {"electron_mass_mₑ": 18, "electron_masses_by_direction_mₑ": {"along b": 13, "along a": 13, "normal to the ab plane": "over 50"}, "electron_density_of_states_mass_mₑ": 14, "effective_density_of_conduction_states_at_300_K_per_cm3": 1.3e+21, "conduction_bottom_at": "zone-boundary point k = (0, 1, 0.5)", "distance_to_the_next_conduction_band_of_its_spin_eV": 0.0, "distance_to_the_conduction_bottom_of_the_other_spin_eV": 0.07, "hole_mass_mₑ": "over 50", "hole_masses_by_direction_mₑ": {"at 5° from a": "over 50", "along b": "over 50", "at 5° from the normal to the ab plane": "over 50"}, "hole_density_of_states_mass_mₑ": 17, "effective_density_of_valence_states_at_300_K_per_cm3": 1.8e+21, "valence_top_at": "zone-boundary point k = (0, 1, 0)", "distance_to_the_next_valence_band_of_its_spin_eV": 0.83, "distance_to_the_valence_top_of_the_other_spin_eV": 0.79}, "ground_state": {"method": "r²SCAN+rVV10", "program": "dft", "energy_above_hull_meV_per_atom": 0, "magnetic_order": "ferromagnetic", "kind_of_order_is_decided_in_this_method": false}, "notes_on_the_results": {"notes": ["Electrons, whose edge lies at the zone-boundary point k = (0, 1, 0.5): 13.1 mₑ along b, 13.2 along a and 79 normal to the ab plane, with a harmonic mean of 18.2. Their density-of-states mass, that of one band with both spins which would hold as many carriers as all their valleys do, is 13.7 mₑ. At the edge's own wavevector, the next band of its spin lies 0.05 eV higher. Among the states within 0.1 eV of the edge, that vertical distance falls to zero. The other spin's edge lies about 0.07 eV higher.", "The valence band comes within 0.02 eV of its top at the zone-boundary point k = (0, 1, 0.5) too.", "Holes, whose edge lies at the zone-boundary point k = (0, 1, 0): 5500 mₑ at 5° from a, 5800 along b and 12000 at 5° from the normal to the ab plane, with a harmonic mean of 6900. Their band comes within 0.02 eV of that edge at the zone-boundary point k = (0, 1, 0.5), where the gap counts as direct. Their density-of-states mass, that of one band with both spins which would hold as many carriers as all their valleys do, is 17.3 mₑ. At the edge's own wavevector, the next band of its spin lies 1.11 eV lower. Among the states within 0.1 eV of the edge, that vertical distance falls to about 0.83 eV. The other spin's edge lies about 0.79 eV lower.", "HSE06 puts the conduction bottom at zone-boundary point k = (0.5, 0.5, −0.5), so the electrons' masses may differ from these.", "HSE06 puts the valence top at Γ, so the holes' masses may differ from these.", "The gap of these bands, 1.06 eV, is well under HSE06's, 2.19, so their edges may be other states than the real ones, or have other shapes.", "The conduction band may be cerium's 4f, which r²SCAN misplaces.", "The remaining notes are on the crystal's structure and ground state.", "The magnetic order is undecided, since the lowest states are too close to rank with confidence. The spins lie 8.2 Å or more apart and hardly couple, so they would be paramagnetic at all but the lowest temperatures.", "Beside the open 4f shell of trivalent Ce, the gap in r²SCAN+rVV10 usually opens at the 4f levels, and one of this size was typically a third of HSE06's in our tests."], "on_the_method": {"known_error": "We have no test on magnets or on bands as narrow as its electrons' and holes', whose masses depend strongly on the functional, and whose real carriers often hop as small polarons."}}, "run_times": {"this_property": ["r²SCAN+rVV10 single point with band energies, 7 runs (12 atoms, 96 k-points, spin-polarised): from 61 s (bands at 33 k-points) to 3.2 min (bands at 320 k-points) on 16 vCPUs, summing to 15 min.", "BoltzTraP2, band interpolation and Boltzmann transport (12 atoms, 10 bands, 725 irreducible k-points): 15 s on 4 vCPUs (AMD EPYC).", "Together these used 4.0 vCPU-hours."]}}